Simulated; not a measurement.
{"material": "amorphous Sb₃₆Ge₂₄Te₂₆S₁₄", "family": "infrared chalcogenide glasses", "design": {"base": "Sb", "second": "Te", "second_percent": 26, "third": "S", "third_percent": 14, "fourth": "Ge", "fourth_percent": 24}, "nominal_atomic_percent": {"Ge": 24.0, "S": 14.0, "Sb": 36.0, "Te": 26.0}, "method": "One cell of this glass, which learned potentials quenched from the melt and DFT then relaxed. One cell's values scatter about the glass's. The melts were cooled under a load, which was chosen to bring six trial glasses near their measured densities. So fast a quench leaves more disorder than a real glass has, and the composition may really crystallise or unmix. VASP then calculated the cells in r²SCAN+rVV10 at one k-point, without spin. A learned potential proposes how the ions follow a strain or a field, and directions in which it slides are pinned. That can leave one cell's modulus a fifth too high. The moduli are Voigt's averages, an upper bound. Neighbours are counted within 0.4 Å of the sum of their covalent radii but not across four-membered rings, and their means are over the atoms. The mean bond length averages each kind of bond's median. The formation energy is from the elements' crystals and molecules, with no correction. The electrons' responses are plain r²SCAN's. The spectrum is of independent electrons on a finer mesh, with the empty bands raised by HSE06's shift. Tauc's line is fitted where α is 100,000 to 400,000 per cm. The index is at 1550 nm, from that spectrum alone. The index leaves out the defects' absorption, below the Tauc gap or under 0.25 eV in r²SCAN. A nearly gapless cell's index can be a fifth from the others'.", "check_against_measurements": {"summary": "Against measurements on chalcogenide films and glasses, this method's mean error, and its root-mean-square error in a change, were: density 3% low and 4% (32 cases, and 1 with no value); Young's modulus 14% low and 20% (32 cases); index 7% high and 11% (18 cases); dielectric constant κ 4% high and 24% (8 cases, and 2 with no value); Tauc gap 22% low and 29% (27 cases). Over amorphous materials of all sorts, they were 1% high and 2% for 50 bond lengths, and 1% high and 13% for 53 coordination numbers. Between like materials the Tauc gap did no better than predicting no change. There were too few cases to judge dielectric constant κ. No formation energy or thermal conductivity was compared.", "properties": {"density": {"bar": "met", "least_change_taken_as_resolved": "10%"}, "Young's modulus": {"bar": "missed, with an error in a change of 20%, against a bar of 13% and 44% for predicting no change", "least_change_taken_as_resolved": "22%"}, "refractive index": {"bar": "missed, with an error in a change of 11%, against a bar of 3.5% and 22% for predicting no change", "least_change_taken_as_resolved": "13%"}, "mean bond length": {"bar": "missed, with an error in a change of 2.7% among films, against a bar of 2% and 22% for predicting no change", "least_change_taken_as_resolved": "4%"}, "mean coordination number": {"bar": "missed, with an error in a change of 13% (15% among films), against a bar of 10% and 69% for predicting no change", "least_change_taken_as_resolved": "17%"}}, "failed": {"Tauc gap, between like materials": "an error in a change of 29%, against a bar of 9% and 24% for predicting no change"}}, "atoms_in_the_cell": {"Ge": 24, "S": 14, "Sb": 36, "Te": 26}, "density_g_per_cm3": 5.436, "youngs_modulus_gpa": 30.335, "mean_coordination": 3.0, "mean_bond_length_angstrom": 2.713, "formation_energy_ev_per_atom": 0.007, "bulk_modulus_gpa": 22.766, "shear_modulus_gpa": 11.869, "failures": [], "structure_from_the_learned_potential": {"cubic_cell_side_angstrom": 14.366, "positions_angstrom": {"Ge": [[10.191, 3.938, 8.023], [5.996, 1.345, 0.212], [9.39, 0.231, 2.536], [11.923, 9.831, 0.928], [6.217, 3.854, 7.296], [3.202, 8.04, 5.668], [9.782, 5.825, 1.349], [10.982, 1.032, 5.41], [1.053, 0.476, 5.357], [11.624, 8.625, 4.988], [9.534, 6.063, 13.268], [12.755, 7.661, 0.099], [11.057, 12.086, 12.028], [10.184, 10.745, 8.931], [10.457, 9.174, 2.857], [6.088, 14.104, 10.05], [7.167, 10.101, 2.296], [1.252, 5.142, 13.593], [7.248, 6.973, 13.168], [9.102, 3.669, 12.775], [1.833, 5.244, 11.152], [6.281, 8.902, 4.27], [7.382, 3.362, 0.112], [13.96, 13.045, 2.284]], "S": [[12.138, 10.689, 5.744], [8.833, 1.848, 5.386], [5.283, 12.336, 11.05], [8.911, 7.562, 2.524], [7.585, 0.688, 11.443], [12.267, 3.036, 8.165], [8.908, 12.057, 10.308], [4.518, 1.288, 9.788], [3.024, 13.931, 4.788], [14.139, 13.011, 5.428], [9.12, 10.987, 3.026], [10.939, 13.674, 3.896], [4.234, 9.823, 4.688], [10.227, 5.161, 9.846]], "Sb": [[1.155, 10.546, 12.636], [11.36, 7.195, 7.242], [2.685, 11.244, 0.653], [1.845, 11.612, 5.338], [10.673, 2.444, 1.955], [12.494, 3.807, 10.544], [13.592, 5.418, 6.274], [6.652, 13.215, 13.893], [11.439, 7.607, 12.096], [4.513, 7.701, 7.984], [7.455, 3.111, 10.796], [13.927, 7.408, 4.144], [4.753, 2.345, 5.723], [12.42, 3.299, 4.485], [5.501, 5.191, 14.192], [2.958, 6.112, 3.856], [3.798, 0.315, 7.562], [5.929, 10.627, 7.774], [9.987, 11.712, 6.404], [8.325, 3.943, 2.503], [8.005, 9.184, 6.37], [14.01, 13.188, 9.124], [4.863, 4.25, 11.58], [2.992, 3.858, 0.895], [6.999, 10.394, 10.491], [6.496, 9.396, 14.115], [8.192, 2.162, 8.025], [2.193, 8.834, 9.324], [3.935, 4.88, 8.388], [12.403, 5.708, 1.881], [2.494, 4.127, 5.964], [9.999, 5.255, 5.71], [5.726, 6.546, 3.11], [10.769, 1.716, 13.526], [14.259, 0.313, 13.077], [7.141, 14.294, 3.96]], "Te": [[1.62, 13.182, 11.359], [13.822, 6.32, 10.325], [13.358, 3.844, 14.293], [12.234, 0.287, 10.897], [1.89, 13.969, 1.079], [3.757, 1.905, 13.287], [7.231, 5.946, 6.115], [2.528, 11.554, 8.317], [0.382, 2.1, 3.413], [9.93, 9.775, 13.475], [6.808, 13.411, 7.592], [5.311, 1.681, 2.697], [13.027, 12.295, 14.113], [9.44, 13.473, 0.093], [0.7, 10.522, 2.523], [0.963, 7.629, 0.105], [9.121, 8.418, 9.346], [12.563, 10.633, 10.117], [0.978, 2.721, 10.93], [5.757, 12.358, 2.173], [11.153, 14.095, 7.679], [0.755, 8.863, 6.294], [3.577, 9.234, 11.724], [4.31, 8.202, 1.092], [6.477, 6.614, 10.694], [1.083, 1.488, 7.787]]}}, "structure_relaxed_by_dft": {"cubic_cell_side_angstrom": 14.457, "positions_angstrom": {"Ge": [[10.234, 3.966, 8.151], [5.967, 1.389, 0.273], [9.419, 0.23, 2.584], [12.13, 9.972, 1.039], [6.325, 3.743, 7.413], [3.249, 8.069, 5.704], [9.849, 5.839, 1.351], [11.137, 1.04, 5.502], [1.062, 0.425, 5.329], [11.783, 8.557, 4.978], [9.588, 6.066, 13.357], [12.827, 7.761, 0.126], [11.147, 12.235, 12.076], [10.235, 10.805, 8.98], [10.608, 9.126, 2.85], [5.996, 14.2, 10.183], [7.314, 10.127, 2.314], [1.195, 5.264, 13.564], [7.307, 7.048, 13.249], [8.994, 3.689, 12.885], [1.822, 5.263, 11.114], [6.311, 9.067, 4.352], [7.34, 3.418, 0.22], [13.962, 13.03, 2.28]], "S": [[12.159, 10.66, 5.751], [8.976, 1.859, 5.567], [5.279, 12.426, 11.225], [8.96, 7.599, 2.496], [7.57, 0.706, 11.5], [12.36, 3.178, 8.226], [8.92, 12.163, 10.292], [4.444, 1.315, 9.881], [3.043, 13.859, 4.878], [14.168, 13.09, 5.376], [9.283, 10.978, 3.055], [10.954, 13.779, 3.965], [4.188, 9.87, 4.64], [10.232, 5.218, 9.961]], "Sb": [[1.183, 10.714, 12.63], [11.534, 7.121, 7.232], [2.66, 11.37, 0.638], [1.777, 11.639, 5.405], [10.759, 2.415, 1.953], [12.622, 3.99, 10.577], [13.76, 5.434, 6.243], [6.714, 13.373, 13.876], [11.433, 7.686, 12.209], [4.596, 7.694, 8.009], [7.389, 3.152, 10.852], [14.114, 7.398, 4.082], [4.849, 2.2, 5.837], [12.516, 3.375, 4.48], [5.497, 5.307, 14.339], [3.224, 6.089, 3.905], [3.699, 0.242, 7.691], [5.929, 10.676, 7.841], [9.966, 11.631, 6.373], [8.426, 3.951, 2.561], [7.984, 9.249, 6.475], [13.942, 13.446, 9.079], [4.848, 4.361, 11.676], [2.978, 4.016, 0.849], [7.105, 10.432, 10.547], [6.553, 9.484, 14.213], [8.412, 2.015, 8.083], [2.26, 8.812, 9.386], [3.982, 4.869, 8.439], [12.48, 5.741, 1.853], [2.697, 4.101, 5.933], [9.999, 5.217, 5.785], [6.011, 6.555, 3.4], [10.763, 1.765, 13.586], [14.414, 0.395, 13.078], [7.093, 14.332, 3.915]], "Te": [[1.649, 13.34, 11.332], [14.023, 6.494, 10.217], [13.334, 3.931, 14.292], [12.366, 0.473, 10.962], [1.837, 14.031, 1.196], [3.709, 2.017, 13.429], [7.31, 5.997, 6.356], [2.473, 11.549, 8.364], [0.377, 2.067, 3.393], [10.111, 9.912, 13.536], [6.691, 13.52, 7.709], [5.238, 1.672, 2.779], [13.201, 12.438, 14.047], [9.487, 13.557, 0.151], [0.671, 10.514, 2.451], [0.965, 7.681, 0.132], [9.248, 8.477, 9.603], [12.642, 10.826, 10.158], [0.944, 2.778, 10.794], [5.876, 12.414, 2.136], [11.158, 14.129, 7.772], [0.769, 8.787, 6.317], [3.612, 9.302, 11.769], [4.515, 8.187, 1.228], [6.468, 6.689, 10.805], [1.018, 1.553, 7.714]]}}, "run_times": ["melt and quench on a learned NEP in LAMMPS, and an anneal on PET-MAD-S 1.6, 6 runs (100 atoms): 1,140 to 1,250 s each on 4 vCPUs (AMD EPYC).", "r²SCAN+rVV10 relaxation in VASP, 6 runs (100 atoms): 440 to 1,188 s each on 16 vCPUs (AMD EPYC, Intel Xeon).", "r²SCAN response to a field in VASP, 3 runs (100 atoms): 2,547 to 3,935 s each on 16 vCPUs (Intel Xeon).", "r²SCAN+rVV10 force constants in VASP, 2 runs (100 atoms): 681 to 682 s each on 16 vCPUs (AMD EPYC).", "r²SCAN+rVV10 elastic constants in VASP, 6 runs (100 atoms): 782 to 1,989 s each on 16 vCPUs (AMD EPYC, Intel Xeon).", "HSE06 levels in VASP, 4 runs (100 atoms): 129 to 216 s each on 16 vCPUs (AMD EPYC, Intel Xeon).", "r²SCAN optical spectrum in VASP, 4 runs (100 atoms): 460 to 743 s each on 16 vCPUs (AMD EPYC, Intel Xeon).", "r²SCAN response to a field in VASP, with no result: 76 s on 16 vCPUs (Intel Xeon)."]}